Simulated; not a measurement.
{"formula": "Cu3VS4", "space_group": "P-43m", "property": "the electronic and static permittivities, Born charges and optical vibrations at Γ", "method": {"name": "the dielectric response, starting from the crystal as relaxed in r²SCAN+rVV10", "program": "our DFT code", "run_in": "r²SCAN+rVV10", "as_run": ["Our DFT code calculated the response to a field by perturbation theory in r²SCAN, and the vibrations at Γ from displacements in r²SCAN+rVV10, for the relaxed crystal."], "by_quantity": ["birefringence: r²SCAN, of the electrons alone, at long wavelengths; in size", "electronic permittivity: r²SCAN", "refractive index: r²SCAN, of the electrons alone, at long wavelengths"], "in_general": "Perturbation theory gives the electronic permittivity and, except in most magnets, the Born charges. Where it can't take the ground state's functional, another stands in. Harmonic vibrations give the ions' part. Against measurements, r²SCAN's electronic permittivity was typically 5% off (HSE06's 2%), at worst 31% high or 66% low, and the top frequency 3%. Across 120 crystals, r²SCAN's static permittivity was typically 4% off below 20, and 21% above. Our DFT code gives the electrons' response and force constants. A repeat uses VASP. Our own scripts take slopes where runs give only forces or Berry phases, impose symmetry and sum rules, find the modes, and apply Gonze and Lee's formulas."}, "notes": ["Our DFT code calculated the response to a field by perturbation theory in r²SCAN, and the vibrations at Γ from displacements in r²SCAN+rVV10, for the relaxed crystal."], "structure": {"cell": {"a": 5.337}, "sites": [["Cu", "3c", 0, 0.5, 0.5], ["V", "1b", 0.5, 0.5, 0.5], ["S", "4e", 0.2613, 0.2613, 0.2613]], "relaxed_in": "r²SCAN+rVV10", "starting_structure": "a measured one from the Crystallography Open Database"}, "values": {"electronic_permittivity": "7.0 (in r²SCAN)", "static_permittivity": 7.4, "refractive_index": "2.645 (in r²SCAN)", "birefringence": "0 (in r²SCAN)", "lowest_optical_vibration_at_Γ_in_cm⁻¹": 92, "highest_vibration_at_Γ_without_the_longitudinal_shift_in_cm⁻¹": 451, "highest_vibration_at_Γ_with_the_longitudinal_shift_in_cm⁻¹": 459}, "notes_on_the_results": {"notes": ["Electronic permittivity ε∞, with the ions held: 7.00. Well below the gap and above the vibrations, the mean gives a refractive index of 2.645.", "Born charges in e, as means over directions: Cu +0.15 (principal values −0.19, +0.32 and +0.32), V +1.54, S −0.50 (principal values −1.75, +0.13 and +0.13).", "Static permittivity, with the ions free and the cell held: 7.36. Of the 0.37 that the ions add to the mean, 0.25 comes from the vibration at 451 cm⁻¹ (kinetic energy 51% V and 46% S), 0.08 from that at 216 cm⁻¹ (38% Cu, 36% S and 26% V) and 0.03 from that at 299 cm⁻¹ (81% S and 17% Cu). The polar vibrations' mean frequency, weighted by what each adds and taken over inverse squares, is 332 cm⁻¹.", "Optical vibrations at Γ, without the longitudinal shift, in cm⁻¹: 92 (×3), 163* (×3), 216* (×3), 281 (×3), 299* (×3), 318 (×2), 394, 451* (×3). Those marked * are infrared-active. The lowest one's kinetic energy is 84% Cu and 16% S, and the highest one's 51% V and 46% S. With the field that a long polar wave brings, the highest frequency in any direction is 459 cm⁻¹."]}, "run_times": {"this_calculation": ["Our DFT code, r²SCAN+rVV10 finite-difference Γ-point phonons with their ground state (8 atoms, 5×5×5 k-mesh): 50 s on 16 vCPUs (AMD EPYC).", "Our DFT code, r²SCAN DFPT permittivity and Born charges with their ground state (8 atoms, 5×5×5 k-mesh, 6×6×6 k-mesh for the field's response in a reduced basis, 10×10×10 k-mesh for the sum of the electric susceptibility): 82 s on 4 vCPUs (AMD EPYC).", "Together these used 19 vCPU-minutes."]}}